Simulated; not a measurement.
{"formula": "Ti2Ni2GaBi", "space_group": "I-42d", "property": "electronic permittivity and Born charges", "method": {"name": "HSE06 perturbation theory, with the ions held, on the structure from r²SCAN", "program": "dft", "known_error": "In our tests of HSE06 on 19 crystals without moments, the electronic permittivity was typically 2% from the measured one, and at worst 35% too low."}, "notes": ["The structure's stability wasn't tested in HSE06.", "The values leave out spin–orbit coupling.", "The remaining notes are on the crystal's structure and ground state.", "Without spin–orbit coupling, the gap in r²SCAN of a compound of Pb, Bi or Po can be far wider than the real one, as it is in PbTe and Bi₂Te₃."], "caution": "Some of these results are doubtful; see the notes after them.", "values": {"electronic_permittivity": null, "refractive_index": null, "principal_refractive_indices": null, "birefringence": null, "reflectance_below_the_gap": null, "electronic_polarisability_Å3_per_formula_unit": null, "electronic_permittivity_tensor": null, "born_charges_e": null}, "structure": {"cell": {"a": 5.861, "c": 11.673}, "sites": [["Ti", "8c", 0, 0, 0.24], ["Ni", "8d", 0.2344, 0.25, 0.125], ["Ga", "4a", 0, 0, 0], ["Bi", "4b", 0, 0, 0.5]], "relaxed_in": "r²SCAN", "starting_structure": "a calculated one from the Open Quantum Materials Database"}, "ground_state": {"method": "r²SCAN", "program": "dft", "energy_above_hull_meV_per_atom": 0, "magnetic_order": "none"}, "notes_on_the_results": {"notes": ["The numbers that follow are only as calculated, and are too unsure to count as results. The response to a field didn't converge with the k-points of our usual mesh, and no finer one was run.", "Electronic permittivity ε∞, with the ions held: 20.76 in the plane of a and b and 20.79 along c, with a mean of 20.77. Well below the gap and above the vibrations, the mean gives a refractive index of 4.557, and the birefringence is 0.004, with the higher index for a field along c.", "Born charges in e, as means over directions: Ti +2.92 (principal values +2.30, +2.94 and +3.51), Ni −3.87 (principal values −4.19, −3.88 and −3.53), Ga +0.91, Bi +0.99.", "Where the gap without exact exchange is narrow or closed, as it is here, HSE06's electronic permittivity can be far off."]}, "run_times": {"this_property": ["HSE06 single point (12 atoms, 36 k-points): 32 s on 16 vCPUs (Intel Xeon).", "HSE06 DFPT permittivity and Born charges with their ground state (12 atoms, 36 k-points): 27 min on 16 vCPUs (Intel Xeon).", "Together these used 7.4 vCPU-hours."]}}